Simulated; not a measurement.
{"formula": "InVI4", "space_group": "C2/m", "property": "orbital make-up of the electronic states", "method": {"name": "r²SCAN+U+rVV10 (U = 1 eV on V), with Löwdin's projections of the states", "program": "our DFT code", "known_error": "In our tests on eleven compounds of Cr to Ni, VASP's U, which acts on other orbitals than our DFT code's, gave the d states 1 to 9 points more of the valence edge, in one made the lowest empty state another band's, and moved the d states' centre up by up to 0.4 eV and the anion's p down by up to 0.6 in the five where those were compared, while another choice of orbitals often changes a share by 10 to 60% of itself."}, "notes": ["Our DFT code projects the states on free atoms' orbitals, made orthogonal by Löwdin's method, and our own script averages over energy, so counts and shares are approximate.", "A shell's centre is the mean energy of the middle 80% of its filled states, over all its element's atoms, and its marks are the means around their 10% and 90% points. Its count includes its share of the bonds, so a formally empty shell has one too.", "Energies are from the Fermi level, and states are counted down to −17 eV. A shell may have gaps between its marks, so its centre is a mean and needn't be a level. Weight in a distant band can pull a mark far out, and the centre too.", "The U lowers the filled states of the shell that it acts on and raises the empty ones, so these figures depend on its size.", "Densities of states are of both spins, and are converged to about 5%, except beside narrow peaks and in dips. Those at the Fermi level are averaged over about 0.1 eV, so beside a steep edge they take in its tail.", "The rest of the states lies in shells that aren't named, such as most elements' outer s, or in no orbital, as between the atoms. Most metals' empty p shells aren't projected on, so their neighbours' counts and shares take in part of that weight.", "These states are calculated without spin–orbit coupling, which would split I 5p and In 5p.", "The remaining notes are on the crystal's structure and ground state.", "r²SCAN+U+rVV10 can choose the wrong magnetic order, or give one to a crystal that really has none."], "caution": "The crystal's structure or ground state is in some doubt; see the notes after the results.", "values": {"filled_shells": {"In 5s": {"electrons_per_atom": 1.5, "centre_eV": -4.45, "lower_mark_eV": -7.8, "upper_mark_eV": -0.2}, "In 5p": {"electrons_per_atom": 1.4, "centre_eV": null, "lower_mark_eV": null, "upper_mark_eV": -2.8}, "V 3d": {"electrons_per_atom": 3.7, "centre_eV": -1.97, "lower_mark_eV": -3.9, "upper_mark_eV": -1.3}, "I 5p": {"electrons_per_atom": 5.3, "centre_eV": -3.4, "lower_mark_eV": -5.1, "upper_mark_eV": -2.1}}, "states_at_the_fermi_level_per_eV_per_atom": 0.25, "mean_states_per_eV_per_atom_in_ranges_from_the_fermi_level": {"−1.5 to 0 eV": 0.32, "−0.3 to 0 eV": 0.33, "0 to 0.3 eV": 0.26, "0 to 1.5 eV": 0.11}, "shares_at_the_fermi_level_percent": {"I 5p": 49, "In 5s": 40, "V 3d": 7, "In 5p": 1, "the rest": 3}, "states_at_the_fermi_level_per_eV_per_atom_of_its_element": {"In 5s": 0.59, "In 5p": 0.01, "V 3d": 0.1, "I 5p": 0.18}}, "structure": {"cell": {"a": 13.762, "b": 4.169, "c": 7.576, "beta": 101}, "sites": [["In", "2a", 0, 0, 0], ["V", "2d", 0, 0.5, 0.5], ["I", "4i", 0.1196, 0, 0.3912], ["I", "4i", 0.372, 0, 0.1566]], "relaxed_in": "r²SCAN+U+rVV10 (U = 1 eV on V)", "starting_structure": "a calculated one from the Alexandria database"}, "ground_state": {"method": "r²SCAN+U+rVV10", "program": "our DFT code", "energy_above_hull_meV_per_atom": 52, "magnetic_order": "ferromagnetic", "kind_of_order_is_decided_in_this_method": false}, "notes_on_the_results": {"notes": ["Part of In 5p lies far down, among the s bands, which pull its lower mark down to −13.7 eV, and can pull its centre too, which comes out at −6.07 eV, so neither is given as a value.", "Within 1.5 eV of the Fermi level the density of states, per eV and atom and averaged over about 0.1 eV, is highest (1.32) at −1.40 eV. It stays above half of that from −1.68 to −1.27 eV, which reaches beyond those 1.5 eV. Unaveraged, it is under 0.002, as in a gap or a very light band, from about +0.72 to +1.62 eV.", "The remaining notes are on the crystal's structure and ground state.", "The magnetic order is undecided, since the lowest states are too close to rank with confidence.", "The electrons with a U may settle in several states, and this is the lowest that a search found in this cell.", "The crystal comes out as a metal with its U, which suits insulators: a U favours moments, and an order of charges or orbitals that would open a gap can be missed."]}, "run_times": {"this_property": ["Our DFT code, r²SCAN+U+rVV10 single point with density of states (6 atoms, 405 k-points, 2,601-point k-mesh for the density of states, spin-polarised): 2.4 min on 16 vCPUs (Intel Xeon)."]}}